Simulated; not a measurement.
{"material": "amorphous SiO₂/largely crystalline HfO₂ with an oxide layer of 75% Ti and 25% Be", "family": "dipole layers between amorphous silica and largely crystalline hafnia", "design": {"dopant": "Ti", "codopant": "Be", "share": 25}, "added_cations_1e14_per_cm2": {"Be": 1.81, "Ti": 5.44}, "method": "Learned potentials made this structure. NEP89 quenched the two films, and PET-MAD relaxed them, and then, with every mass set to 25 u, melted the middle of the stack at 5000 K, held it at 3200 K for 4.5 ps, cooled it to 1400 K in 9 ps and then to 100 K, and relaxed it. r²SCAN at 500 eV (PAW, Γ point, dipole correction) then relaxed it for up to 12 steps, towards 0.12 eV/Å. Atoms tagged 0 stayed where the potentials put them, and those tagged 2 moved as one body. The undoped stacks' and crystalline oxides' values were calculated beforehand in the DFT code, with the same PAW files. A threshold shift is the vacuum step of a blank, which is the same stack with a layer of HfO₂, less this stack's.", "check_against_measurements": "This method missed its check: for six elements, differences between mean shifts were 0.32 V off, where 0.25 was allowed and predicting no change gives 0.44. That supports a large change's direction, and not its size. The other quantities are unchecked. No measured shift was compared for Be. Measured with Ti alone, in other stacks: about +0.25 V for 1 nm of its oxide (Maeng et al., Applied Physics Letters 96, 082905, 2010).", "limits": "There is no silicon channel, gate metal or fixed charge, and the layer was put at the interface by hand. The potentials have no explicit long-range electrostatics. PET-MAD's energies favour large dipoles more than r²SCAN's do, so it probably exaggerates differences between layers. The slab's free faces can set its gap. The melt's height is fixed by an assumed volume for each oxide, which the added thickness mostly repeats.", "note": "This is one small glass. Its step scatters from glass to glass by 0.6 to 1.2 V, depending on the layer, so only the mean of many is a prediction. A state's shares are as the DFT code divides it among the atoms, and another division would give other shares.", "zero_of_the_shifts": "The blank only adds HfO₂ to HfO₂, which should shift nothing, yet its vacuum step lies 0.26 ± 0.05 V from that of the stack with no layer, for an unknown cause. So the zero of these shifts is unsure by about that much, and those from the blank were mostly more negative than the measured ones. This layer's mean shift is negative from the blank and positive from the stack with no layer, so the calculation doesn't show which way it moves a threshold.", "threshold_shift_of_all_cells_V": {"mean": -0.066, "standard_error": 0.066, "cells": 126, "mean_from_the_stack_with_no_layer": 0.199}, "r2SCAN": {"vacuum_step_hafnia_less_silica_eV": -1.822, "slab_gap_eV": 3.365, "highest_filled_state_shares": {"O": 0.96, "Si": 0.03, "Hf": 0.0, "Ti": 0.01, "Be": 0.0}, "lowest_empty_state_shares": {"O": 0.21, "Si": 0.0, "Hf": 0.02, "Ti": 0.76, "Be": 0.0}, "threshold_shift_V": 0.824, "largest_force_left_eV_per_angstrom": 0.107, "dopants": {"Be": {"effective_coordination_number": 3.39, "oxygen_bond_angstrom": 1.59, "share_of_its_oxygens_on_Si": 0.29, "share_of_its_oxygens_on_Hf": 0.43}, "Ti": {"effective_coordination_number": 4.15, "oxygen_bond_angstrom": 1.86, "share_of_its_oxygens_on_Si": 0.36, "share_of_its_oxygens_on_Hf": 0.45}}, "Si_O_Si_bridges": 42, "oxygens_on_one_Si": 12, "O_O_bonds": 0}, "structure_from_the_learned_potentials": {"cell_angstrom": [10.5, 10.5, 29.0], "elements": "O O Si Si Si Si O Si O O O Si O O O O O O O O Si Si Si Si O O O O O O O Si O O O O O O Si O Si O O O Si Si Si Si O O Si Si Si O O O Si O O O O O O Si Si Si O O O O O O Hf O O O Hf O Hf O O Hf Hf O Hf O O O O Hf O Hf Hf O O O O O O O O O O O O O O O O Hf O O Hf Hf O Hf O O O O Hf Hf Hf O Hf Hf Hf Hf O O O O O O Hf O O O O Hf Hf O O Hf O Ti O O Ti Be O Ti Be O O O Ti Ti O O O O O O Ti O", "tags": "0100001111100111010100100100001000100110110110111110111110110001001100001121112222212221222111221122212121111112122221121212122112112221121121211111111111111111111111", "positions_angstrom": [[1.488, 1.186, 7.153], [3.368, 1.475, 9.861], [5.208, 3.607, 6.497], [2.001, 6.512, 8.718], [0.108, 1.765, 7.847], [2.524, 10.424, 6.927], [8.597, 2.522, 11.144], [7.706, 1.454, 16.654], [2.263, 3.659, 10.557], [3.607, 0.201, 13.045], [6.356, 1.676, 12.385], [10.142, 4.735, 8.147], [2.964, 9.984, 8.446], [9.55, 8.99, 10.901], [4.541, 9.769, 10.615], [8.388, 7.801, 12.908], [0.076, 7.246, 5.354], [10.45, 9.213, 13.649], [6.92, 10.474, 6.366], [5.722, 8.986, 12.761], [5.449, 0.636, 6.699], [6.545, 5.991, 6.639], [3.467, 4.508, 11.223], [3.738, 6.014, 6.362], [5.057, 3.62, 8.113], [4.435, 3.501, 12.004], [7.717, 6.801, 5.883], [5.443, 2.107, 6.02], [2.614, 6.814, 5.529], [1.752, 9.341, 5.995], [2.24, 7.233, 10.11], [5.653, 4.68, 9.177], [9.348, 0.839, 7.338], [1.266, 7.563, 7.722], [7.101, 8.096, 10.68], [9.539, 5.99, 7.327], [3.376, 6.123, 7.947], [1.634, 1.503, 11.878], [8.294, 4.032, 10.681], [9.103, 8.836, 6.468], [4.249, 9.487, 12.211], [0.614, 1.813, 9.423], [10.342, 3.314, 7.367], [3.14, 8.276, 12.33], [5.487, 2.858, 13.027], [9.23, 7.217, 6.283], [1.941, 2.071, 10.384], [6.821, 7.884, 12.273], [4.435, 5.209, 10.118], [9.183, 4.461, 9.416], [7.868, 1.291, 11.911], [4.172, 0.146, 9.325], [2.181, 7.14, 11.715], [6.74, 4.072, 10.208], [8.584, 4.971, 11.986], [0.606, 7.26, 12.165], [9.87, 8.319, 12.371], [7.96, 9.428, 8.563], [8.788, 0.739, 13.079], [7.576, 0.19, 10.765], [6.523, 4.466, 6.071], [3.907, 4.44, 5.934], [3.986, 0.092, 6.18], [8.082, 9.3, 10.172], [1.427, 7.761, 6.105], [8.323, 10.082, 7.136], [6.562, 3.898, 13.629], [2.769, 5.679, 12.141], [5.176, 6.732, 6.172], [1.083, 5.178, 8.758], [6.45, 5.825, 8.289], [5.37, 0.556, 8.319], [7.79, 1.923, 19.679], [4.02, 5.447, 18.164], [7.531, 4.178, 21.824], [2.237, 8.044, 19.72], [5.713, 9.5, 18.507], [10.358, 3.82, 15.446], [7.532, 7.959, 23.203], [0.536, 6.713, 21.622], [4.031, 4.184, 21.834], [5.782, 5.295, 22.107], [4.029, 7.962, 23.209], [4.074, 0.271, 17.955], [5.782, 0.051, 22.116], [0.531, 4.183, 21.834], [9.281, 1.414, 23.596], [6.27, 1.279, 15.945], [2.28, 1.418, 23.603], [4.031, 2.714, 23.227], [5.781, 1.416, 23.594], [0.49, 6.773, 19.441], [7.606, 6.914, 19.481], [9.624, 8.605, 16.348], [2.281, 9.111, 23.64], [2.281, 3.863, 23.647], [2.727, 1.676, 15.767], [9.26, 5.745, 20.041], [9.278, 3.859, 23.645], [0.534, 9.437, 21.824], [4.024, 1.465, 21.64], [0.724, 1.084, 14.389], [2.28, 6.668, 23.587], [7.939, 2.975, 17.223], [7.53, 1.461, 21.638], [9.232, 0.321, 19.912], [9.464, 2.868, 19.574], [5.845, 5.584, 19.952], [7.395, 0.585, 18.089], [5.738, 4.402, 18.156], [7.384, 8.496, 17.99], [4.019, 6.713, 21.623], [9.089, 9.68, 18.0], [0.533, 7.961, 23.208], [5.783, 9.106, 23.635], [2.281, 0.056, 22.121], [7.531, 9.433, 21.817], [5.774, 8.066, 19.895], [4.46, 2.344, 14.183], [4.029, 9.438, 21.824], [2.405, 9.365, 18.171], [0.531, 2.714, 23.228], [4.014, 1.611, 19.51], [9.282, 6.664, 23.575], [0.577, 1.618, 19.485], [9.281, 5.294, 22.107], [2.281, 5.301, 22.112], [4.027, 6.922, 19.544], [5.68, 0.318, 20.037], [5.784, 3.86, 23.646], [2.284, 2.796, 19.818], [4.162, 8.273, 17.961], [5.779, 6.666, 23.574], [0.533, 1.466, 21.641], [7.531, 2.712, 23.224], [2.359, 0.255, 19.9], [9.096, 0.739, 16.296], [9.28, 9.104, 23.633], [9.513, 8.138, 19.257], [9.026, 4.661, 16.754], [9.283, 0.05, 22.117], [5.973, 2.838, 19.41], [7.529, 6.707, 21.62], [2.298, 4.134, 18.249], [1.0, 2.524, 17.627], [0.594, 8.407, 15.492], [2.239, 4.899, 16.298], [5.502, 3.852, 16.208], [7.572, 5.354, 13.473], [1.265, 6.226, 16.675], [7.476, 5.553, 17.927], [1.267, 4.639, 14.765], [10.049, 0.282, 13.709], [0.568, 0.065, 18.045], [2.062, 3.454, 13.695], [0.24, 5.424, 17.768], [4.688, 2.31, 16.029], [1.105, 1.137, 16.237], [1.386, 7.62, 17.397], [2.158, 5.477, 19.868], [3.938, 2.905, 17.866], [0.831, 6.564, 15.094], [8.297, 5.516, 15.156], [6.273, 6.46, 12.784], [2.417, 1.611, 13.55], [1.756, 9.756, 16.079]]}, "structure_after_r2SCAN": {"cell_angstrom": [10.5, 10.5, 29.0], "elements": "O O Si Si Si Si O Si O O O Si O O O O O O O O Si Si Si Si O O O O O O O Si O O O O O O Si O Si O O O Si Si Si Si O O Si Si Si O O O Si O O O O O O Si Si Si O O O O O O Hf O O O Hf O Hf O O Hf Hf O Hf O O O O Hf O Hf Hf O O O O O O O O O O O O O O O O Hf O O Hf Hf O Hf O O O O Hf Hf Hf O Hf Hf Hf Hf O O O O O O Hf O O O O Hf Hf O O Hf O Ti O O Ti Be O Ti Be O O O Ti Ti O O O O O O Ti O", "tags": "0100001111100111010100100100001000100110110110111110111110110001001100001121112222212221222111221122212121111112122221121212122112112221121121211111111111111111111111", "positions_angstrom": [[1.488, 1.186, 7.153], [3.389, 1.498, 9.82], [5.208, 3.607, 6.497], [2.001, 6.512, 8.718], [0.108, 1.765, 7.847], [2.524, 10.424, 6.927], [8.583, 2.538, 11.182], [7.735, 1.262, 16.424], [2.24, 3.631, 10.554], [3.601, 0.093, 13.066], [6.322, 1.602, 12.308], [10.142, 4.735, 8.147], [2.964, 9.984, 8.446], [9.543, 8.944, 10.857], [4.517, 9.755, 10.615], [8.374, 7.798, 12.882], [0.076, 7.246, 5.354], [10.445, 9.176, 13.573], [6.92, 10.474, 6.366], [5.711, 8.936, 12.759], [5.449, 0.636, 6.699], [6.545, 5.991, 6.639], [3.456, 4.48, 11.193], [3.738, 6.014, 6.362], [5.057, 3.62, 8.113], [4.454, 3.478, 11.934], [7.717, 6.801, 5.883], [5.443, 2.107, 6.02], [2.614, 6.814, 5.529], [1.752, 9.341, 5.995], [2.244, 7.221, 10.11], [5.653, 4.68, 9.177], [9.348, 0.839, 7.338], [1.266, 7.563, 7.722], [7.08, 8.093, 10.668], [9.539, 5.99, 7.327], [3.376, 6.123, 7.947], [1.658, 1.385, 11.801], [8.293, 4.032, 10.67], [9.103, 8.836, 6.468], [4.243, 9.414, 12.196], [0.604, 1.802, 9.417], [10.342, 3.314, 7.367], [3.135, 8.209, 12.33], [5.485, 2.805, 12.943], [9.23, 7.217, 6.283], [1.947, 2.043, 10.348], [6.815, 7.852, 12.257], [4.421, 5.209, 10.107], [9.181, 4.443, 9.406], [7.859, 1.269, 11.879], [4.172, 0.146, 9.325], [2.165, 7.092, 11.706], [6.737, 4.073, 10.21], [8.602, 5.009, 11.941], [0.586, 7.21, 12.131], [9.856, 8.278, 12.318], [7.96, 9.428, 8.563], [8.741, 0.693, 13.061], [7.608, 0.194, 10.71], [6.523, 4.466, 6.071], [3.907, 4.44, 5.934], [3.986, 0.092, 6.18], [8.076, 9.282, 10.153], [1.427, 7.761, 6.105], [8.323, 10.082, 7.136], [6.585, 3.812, 13.555], [2.739, 5.628, 12.13], [5.176, 6.732, 6.172], [1.083, 5.178, 8.758], [6.45, 5.825, 8.289], [5.37, 0.556, 8.319], [7.785, 1.686, 19.476], [4.046, 5.254, 17.962], [7.552, 3.965, 21.624], [2.244, 7.846, 19.53], [5.726, 9.28, 18.301], [10.329, 3.709, 15.199], [7.553, 7.746, 23.003], [0.557, 6.499, 21.422], [4.052, 3.971, 21.634], [5.803, 5.082, 21.908], [4.051, 7.749, 23.009], [4.094, 0.081, 17.761], [5.803, -0.162, 21.916], [0.553, 3.97, 21.634], [9.302, 1.2, 23.396], [6.291, 1.086, 15.73], [2.302, 1.205, 23.403], [4.052, 2.501, 23.027], [5.803, 1.202, 23.394], [0.503, 6.578, 19.247], [7.634, 6.713, 19.28], [9.643, 8.417, 16.169], [2.303, 8.897, 23.44], [2.302, 3.65, 23.447], [2.732, 1.522, 15.647], [9.28, 5.548, 19.848], [9.299, 3.645, 23.445], [0.555, 9.224, 21.624], [4.045, 1.252, 21.44], [0.703, 1.022, 14.283], [2.301, 6.455, 23.387], [7.982, 2.772, 17.003], [7.551, 1.247, 21.438], [9.234, 0.103, 19.717], [9.448, 2.652, 19.405], [5.855, 5.376, 19.766], [7.422, 0.388, 17.855], [5.759, 4.205, 17.99], [7.409, 8.297, 17.807], [4.04, 6.5, 21.423], [9.105, 9.488, 17.803], [0.554, 7.747, 23.008], [5.805, 8.893, 23.435], [2.303, -0.157, 21.921], [7.553, 9.22, 21.617], [5.788, 7.858, 19.69], [4.438, 2.265, 14.063], [4.051, 9.224, 21.624], [2.417, 9.177, 17.985], [0.552, 2.5, 23.028], [4.029, 1.404, 19.318], [9.304, 6.45, 23.375], [0.578, 1.442, 19.307], [9.302, 5.081, 21.907], [2.302, 5.087, 21.912], [4.03, 6.723, 19.34], [5.724, 0.106, 19.828], [5.806, 3.647, 23.446], [2.295, 2.593, 19.622], [4.159, 8.077, 17.782], [5.801, 6.453, 23.374], [0.554, 1.252, 21.441], [7.552, 2.498, 23.024], [2.377, 0.051, 19.709], [9.13, 0.537, 16.076], [9.301, 8.89, 23.433], [9.534, 7.936, 19.044], [9.042, 4.485, 16.565], [9.304, -0.163, 21.917], [5.983, 2.625, 19.226], [7.551, 6.494, 21.42], [2.328, 3.939, 18.046], [0.955, 2.386, 17.451], [0.632, 8.252, 15.336], [2.203, 4.742, 16.123], [5.535, 3.65, 16.057], [7.556, 5.3, 13.413], [1.239, 6.051, 16.486], [7.486, 5.348, 17.757], [1.263, 4.522, 14.556], [9.992, 0.216, 13.691], [0.578, -0.098, 17.87], [2.107, 3.342, 13.546], [0.207, 5.28, 17.562], [4.711, 2.114, 15.88], [1.101, 0.983, 16.103], [1.409, 7.443, 17.198], [2.174, 5.275, 19.659], [3.953, 2.719, 17.701], [0.829, 6.423, 14.918], [8.306, 5.492, 15.065], [6.266, 6.422, 12.748], [2.42, 1.499, 13.469], [1.783, 9.6, 15.912]]}, "run_times": ["melt and quench of 2 cells with the learned potential PET-MAD, 64 runs (166 atoms): 2,324 to 5,666 s each on 4 vCPUs (AMD EPYC, Intel Xeon).", "r²SCAN relaxation, 128 runs (166 atoms): 115 to 806 s each on 16 vCPUs (AMD EPYC, Intel Xeon).", "HSE06 single point, 4 runs (166 atoms): 637 to 804 s each on 16 vCPUs (AMD EPYC, Intel Xeon)."]}